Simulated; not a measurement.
{"formula": "Mn2PdO6", "space_group": "P-31m", "property": "lattice thermal conductivity", "of": {"temperature_K": 600}, "method": {"name": "the phonons' Boltzmann equation with three-phonon, four-phonon and isotope scattering but none by spins, and wave-like tunnelling between branches, on forces from r²SCAN+U+rVV10", "program": "The DFT code, phono3py 4.13 and FourPhonon 1.3, with our own scripts for the force constants", "known_error": "In our test of r²SCAN+rVV10 near 300 K on 14 crystals of layers or chains, and none of molecules, it was typically a factor of 1.4 from the measured value, and mostly too high. None of those was a metal or a magnet, or held hydrogen."}, "notes": ["The conductivity is a mean over directions, for the perfect lattice as it is at 0 K, whether or not that survives to this temperature.", "The force constants were fitted to the forces in 52 randomly displaced supercells, with Born charges found by perturbation theory with PBEsol+U, on the crystal as relaxed in that, with a U of 3.9 eV on Mn.", "Across weak bonds the value is the least sure: in three layered crystals, other random supercells moved it by 11 to 24%, and the ratio of the best direction to the worst by up to 37%.", "The forces are those of the antiferromagnetic state that was calculated, at 0 K. Heat that the spins carry is left out, and so is their scattering of phonons. That scattering would lower the lattice's part, above all where the spins are disordered. In our test at 300 K, MnF₂, MnO and MnTe, and NiO and Fe₂O₃ with a U, came out at 0.7 to 1.4 times their measured conductivities, but Cr₂O₃ at 3.4 times.", "The strongest bonds set the cubic forces' share, which says little of a loosely held atom.", "The carriers' medians are weighted by the heat that each mode carries, and that of the free path needn't be the product of the other two. These medians follow whichever modes still carry the heat, so more scattering can raise them.", "The carriers' speed along a direction is only its part that way, and the figures that name no direction are of the mean.", "Branches are counted from the lowest at each wavevector.", "The phonons' mesh has 1,331 wavevectors, and a listed mode's share of the heat is that of all its equivalent wavevectors together. The modes nearest Γ also stand for the longer waves that the mesh misses, so their shares, and those of the lowest frequencies, depend on the mesh.", "Tunnelling between branches is in the conductivity, and is left out of the shares of the heat and of the medians.", "The grains' walls are taken to scatter every phonon. The values by axis within one grain include tunnelling.", "The crystal is taken as perfectly ordered, and any mixing of its elements on one kind of site, as in a solid solution, would usually lower the conductivity, and greatly if their masses differ widely.", "The heat capacity and the diffusivity too are the vibrations' alone.", "Wavevectors q are in the reciprocal axes of the conventional cell.", "The remaining notes are on the crystal's structure and ground state.", "In our tests on oxides, the gap in r²SCAN with a U missed measured ones by 0.5 eV on average, and was about as often too wide as too narrow.", "r²SCAN+U+rVV10 can choose the wrong magnetic order, or give one to a crystal that really has none."], "structure": {"cell": {"a": 5.052, "c": 4.375}, "sites": [["Mn", "2c", "1/3", "2/3", 0], ["Pd", "1a", 0, 0, 0], ["O", "6k", 0.3462, 0, 0.2197]], "relaxed_in": "r²SCAN+U+rVV10 (U = 1.7 eV on Mn)", "starting_structure": "a calculated one from the Alexandria database"}, "values": {"conductivity_W_per_m_K": 40, "conductivity_by_axis_W_per_m_K": {"a": 59, "b": 59, "c": 2.4}, "isotopically_pure_conductivity_W_per_m_K": 41, "conductivity_in_100_nm_grains_W_per_m_K": 25, "conductivity_by_axis_within_one_100_nm_grain_W_per_m_K": {"a": 36, "b": 36, "c": 1.6}, "frequency_below_which_heat_is_carried_in_100_nm_grains_cm-1": {"50%": 146, "90%": 313}, "percent_of_heat_by_the_lowest_three_branches_in_100_nm_grains": 64, "lattice_thermal_diffusivity_mm2_per_s": 12, "isochoric_heat_capacity_MJ_per_m3_K": 3.49, "heat_carriers": {"median_free_path_nm": 45, "median_speed_km_per_s": 4.6, "median_lifetime_ps": 9.6, "percent_of_heat_capacity_that_carries_half_the_heat": 3.3}, "heat_carriers_along_the_best_direction": {"median_speed_km_per_s": 3.9, "median_lifetime_ps": 9.4, "percent_of_heat_capacity_that_carries_half_the_heat": 2.1}, "heat_carriers_along_the_worst_direction": {"median_speed_km_per_s": 1.5, "median_lifetime_ps": 13, "percent_of_heat_capacity_that_carries_half_the_heat": 0.41}, "frequency_below_which_heat_is_carried_cm-1": {"50%": 120, "90%": 278}, "percent_of_heat_by_frequency_cm-1": {"0 to 50": 8, "50 to 100": 31, "100 to 150": 25, "150 to 200": 17, "200 to 250": 6, "250 to 300": 5, "300 to 350": 4, "over 350": 4}, "percent_of_heat_by_branch": {"1": 12, "2": 26, "3": 35, "4": 8, "5": 3, "6": 5, "7 to 27": 11}, "modes_that_carry_the_most_heat": [{"branch": 3, "at": "q = (1/11, 0, 1/11)", "equivalent_wavevectors": 12, "frequency_cm-1": 58, "speed_km_per_s": 7.8, "lifetime_ps": 43, "percent_of_heat": 4.7}, {"branch": 3, "at": "q = (1/11, 0, 0)", "equivalent_wavevectors": 6, "frequency_cm-1": 57, "speed_km_per_s": 8.1, "lifetime_ps": 56, "percent_of_heat": 3.6}, {"branch": 2, "at": "q = (1/11, 0, 1/11)", "equivalent_wavevectors": 12, "frequency_cm-1": 37, "speed_km_per_s": 5.0, "lifetime_ps": 55, "percent_of_heat": 2.4}, {"branch": 3, "at": "q = (1/11, 0, 2/11)", "equivalent_wavevectors": 12, "frequency_cm-1": 61, "speed_km_per_s": 7.3, "lifetime_ps": 25, "percent_of_heat": 1.8}, {"branch": 2, "at": "q = (1/11, 0, 0)", "equivalent_wavevectors": 6, "frequency_cm-1": 35, "speed_km_per_s": 5.1, "lifetime_ps": 68, "percent_of_heat": 1.8}, {"branch": 3, "at": "q = (2/11, 0, 1/11)", "equivalent_wavevectors": 12, "frequency_cm-1": 111, "speed_km_per_s": 7.5, "lifetime_ps": 14, "percent_of_heat": 1.1}, {"branch": 2, "at": "q = (1/11, 0, 2/11)", "equivalent_wavevectors": 12, "frequency_cm-1": 40, "speed_km_per_s": 4.5, "lifetime_ps": 35, "percent_of_heat": 1.0}, {"branch": 3, "at": "q = (1/11, 1/11, 0)", "equivalent_wavevectors": 6, "frequency_cm-1": 97, "speed_km_per_s": 7.8, "lifetime_ps": 19, "percent_of_heat": 0.9}], "heat_capacity_weighted_anharmonic_linewidth_percent_of_frequency": 0.74, "cubic_forces_at_classical_thermal_displacements_percent_of_harmonic": 18, "four_phonon_percent_of_heat_carrying_phonons_scattering": 7, "tunnelling_percent_of_conductivity": 1}, "ground_state": {"method": "r²SCAN+U+rVV10", "program": "dft", "energy_above_hull_meV_per_atom": 78, "magnetic_order": "antiferromagnetic"}, "notes_on_the_results": {"notes": ["The conductivity would be 11% higher without four-phonon scattering, and 14% lower in the relaxation-time approximation.", "Our own correction for the longest sound waves, which phono3py's mesh samples poorly, gives 6% of the conductivity.", "By the fitted force constants, the lowest optical mode at Γ is 187 cm⁻¹, with 47% of its kinetic energy on Pd, 30% on Mn and 23% on O; and the lowest mode of the waves that double the cell, at A, is 37 cm⁻¹, moving the atoms mostly perpendicular to c, with 36% of its kinetic energy on Mn, 35% on Pd and 29% on O. Under 40 cm⁻¹ the fit can be off by tens of cm⁻¹, and can hide a weak instability. A mode can be low because its atoms are heavy, so these shares needn't show which atom is held most loosely.", "A separate calculation of its harmonic spectrum, by frozen waves, found no imaginary mode at its own wavevectors."]}, "run_times": {"this_property": ["Drawing of randomly displaced supercells: 2 s on 4 vCPUs (AMD EPYC).", "r²SCAN+U+rVV10 single point, 56 runs (spin-polarised): from 14 s (54 atoms, 6 k-points) to 48 s (90 atoms, 2×2×2 k-mesh) on 16 vCPUs (AMD EPYC), summing to 25 min.", "PBEsol+U single point (18 atoms, 48 k-points, spin-polarised): 13 s on 4 vCPUs (AMD EPYC).", "PBEsol+U relaxation, 2 runs (18 atoms, 48 k-points, spin-polarised): 12 s (2 steps) and 21 s (11 steps) on 4 vCPUs (AMD EPYC).", "PBEsol+U relaxation (18 atoms, 256 k-points, spin-polarised, 2 steps): 17 s on 16 vCPUs (AMD EPYC).", "PBEsol+U single point with band energies, 3 runs (18 atoms, 256 k-points, spin-polarised): from 9 s (bands at 30 k-points) to 14 s (bands at 35 k-points) on 16 vCPUs (AMD EPYC), summing to 36 s.", "PBEsol+U DFPT permittivity and Born charges with their ground state (18 atoms, 75 k-points, further k-points of its own for the field's response, spin-polarised): 39 s on 16 vCPUs (AMD EPYC).", "phono3py and FourPhonon, phonon Boltzmann transport with three-phonon scattering and randomly sampled four-phonon processes, after a fit of force constants to given forces (9 atoms, 1,331 three-phonon q-points): 5.5 min on 16 vCPUs (AMD EPYC).", "Together these used 8.7 vCPU-hours."]}}